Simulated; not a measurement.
{"formula": "LaMg2Ge2", "space_group": "I4/mmm", "property": "Bader charges", "method": {"name": "r²SCAN, with Bader's analysis of the density", "program": "our DFT code", "known_error": "In our tests on over 100 crystals, our DFT code's and VASP's mean charges of an element differed by 0.01 e in the median, and by about 0.3 e at most, in perchlorates, where our DFT code's match a calculation with all the electrons."}, "notes": ["A Bader charge is not an oxidation state: in a salt it's usually smaller, and in an alloy it also counts how the atoms share the space.", "Our own script averages the atoms' charges, and gives any maximum of the density on a bond between two like atoms of a non-metal or metalloid to those atoms.", "Electrons between the atoms, as in an electride, count as an atom's unless the density has a maximum there."], "caution": "The crystal's structure or ground state is in some doubt; see the notes after the results.", "values": {"mean_charges_e": {"La": 1.43, "Mg": 1.49, "Ge": -2.21}, "mean_basin_volumes_Å3": {"La": 24.9, "Mg": 7.0, "Ge": 36.6}}, "structure": {"cell": {"a": 4.368, "c": 11.748}, "sites": [["La", "2a", 0, 0, 0], ["Mg", "4d", 0, 0.5, 0.25], ["Ge", "4e", 0, 0, 0.3907]], "relaxed_in": "r²SCAN", "starting_structure": "a calculated one from the Alexandria database"}, "ground_state": {"method": "r²SCAN", "program": "our DFT code", "energy_above_hull_meV_per_atom": 18, "magnetic_order": "none"}, "notes_on_the_results": {"notes": ["The remaining notes are on the crystal's structure and ground state.", "Learned potentials relaxed some other structures of this formula and put them higher, and DFT didn't calculate them, so one may still be lower."]}, "run_times": {"this_property": ["Our DFT code, r²SCAN single point with Bader charges (5 atoms, 864 k-points): 11 s on 4 vCPUs (AMD EPYC)."]}}